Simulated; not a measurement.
{"material": "WIr₃ on InGaAs₂(110)", "family": "metallic compounds on III–V and II–VI semiconductors", "design": {"semiconductor": "InGaAs2", "face": "(110)", "contact": "WIr3"}, "name": "WIr₃ on InGaAs₂(110)", "semiconductor": "InGaAs2", "semiconductor_face": "(110)", "contact": "WIr3", "contact_structure": "relaxed from COD 1538094", "contact_space_group": "P6_3/mmc", "spin": "none, so any magnetic order is left out", "terminating_element": null, "segregated_element": null, "method": "Periodic cells of alternating semiconductor and contact, each with two interfaces and its own orientation of the contact, which takes the strain. The learned potential PET-MAD chose each cell's endings and arrangement. Our DFT code then relaxed all but the semiconductor's middle in r²SCAN (with that build's own PAW datasets, at 570 eV). That build's own runs of the bulk crystals set its energies and levels against tables of the crystals' lattices, energies of formation and HSE06 band edges. Those tables and the comparison with measurements were made beforehand, with older builds of our DFT code. A barrier joins r²SCAN's Fermi level to the bulk's HSE06 band edges through the electrostatic potential in that middle, with spin–orbit coupling in the valence edge. It and the interface energy are means of the cell's two interfaces. The interface energy is against the bulk semiconductor and the strained contact, whose strain energy is the learned potential's, at the chemical potentials given, which are in the middle of any range that is left free, and against the pure element for any added atoms. That with no reservoir has each cell at the potentials that favour it least, of those that the two crystals allow with the difference between the two mixed elements held as given. A relaxation has settled once its forces are under 0.12 eV/Å and the next step promises under 0.03 eV, or once they are under 0.35 eV/Å and two steps have gained under 0.03 eV.", "check_against_measurements": {"summary": "This method failed its comparison with measurements on such contacts. Against 47 published barriers of cleanly laid contacts on III–V crystals, nearly all pure metals and two on an antimony-covered face, it was 0.30 eV off (root mean square), and 0.19 eV too low on average. The difference between two contacts on one crystal was 0.22 eV off, which is worse than the 0.17 eV of predicting none, though the difference between two semiconductors under one metal did beat that. These compounds, the ordered alloys and interface energies are unchecked. So these values are this method's, and aren't known to be a real contact's.", "properties": {}}, "notes": ["with one cell, the barrier is that of the arrangement found, and another search could give a different one", "arsenic's chemical potential is against its layers as r²SCAN relaxed them, which lie much further apart than in grey arsenic", "every interface is clean and at 0 K; the search lets the outer 3 to 4 Å of each crystal mix, which for a reactive metal can take up most or all of the contact, as that may be only 11 Å thick", "the search is short and can miss the lowest arrangement, and the barriers have no image lowering or band bending", "the k-mesh is shifted to leave out the zone's centre, so states at a band's very edge aren't sampled; a negative barrier means that the Fermi level lies in the band, and its size is rough", "VASP supplied the band edges' small steps from the k-mesh to the true extrema, and the spin–orbit shift", "the two mixed elements' chemical potentials differ as the energies of formation of InAs and GaAs do, or as nearly as the contact allows", "InGaAs₂ is an ordered crystal, which stands for the alloy with equal parts"], "caution": "Some of these results are doubtful; see the notes after them.", "electron_barrier_eV": -0.41, "hole_barrier_eV": 0.93, "hse06_band_gap_eV": 0.52, "interface_energy_J_per_m2": 1.28, "interface_energy_with_no_reservoir_J_per_m2": 1.31, "values_are": "means over the cells", "cells_without_a_result": 0, "barrier_standard_error_eV": 0.14, "barrier_standard_error_is": "from the 0.14 eV by which such a contact's cells usually scatter", "chemical_potentials_against_the_elements_eV": {"In": -0.36, "Ga": -0.49, "As": -0.36, "W": -0.73, "Ir": -0.24}, "cells": [{"contact_face": "(10-10)", "contact_strains_percent": [4.6, -2.9], "area_angstrom2": 98.4, "formula": "As53Ga28In24Ir72W24", "electron_barrier_eV": -0.41, "hole_barrier_eV": 0.93, "interface_energy_J_per_m2": 1.28, "rough_electron_barriers_at_the_semiconductors_upper_and_lower_faces_from_the_field_in_its_middle_eV": [-0.35, -0.47], "k_mesh": [4, 2, 1], "largest_force_eV_per_angstrom": 0.088, "relaxation_settled": true, "thickest_mixed_layer_angstrom": 0.0, "contact_atoms": 96, "contact_atoms_over_3.6_angstrom_from_the_semiconductors": 64, "structure_from_the_learned_potential": {"lattice_angstrom": [[4.154, 5.92, 0.0], [-12.462, 5.92, 0.0], [-2.308, 3.129, 41.344]], "species": ["Ir", "Ir", "Ir", "Ir", "Ir", "Ir", "Ir", "Ir", "W", "W", "W", "W", "Ir", "Ir", "Ir", "Ir", "Ir", "Ir", "Ir", "Ir", "W", "W", "W", "W", "Ir", "Ir", "Ir", "Ir", "Ir", "Ir", "Ir", "Ir", "As", "As", "Ga", "Ga", "As", "As", "Ga", "Ga", "As", "As", "In", "In", "As", "In", "As", "In", "Ga", "Ga", "Ga", "Ga", "As", "As", "As", "As", "As", "In", "As", "In", "As", "In", "As", "In", "Ga", "As", "Ga", "As", "Ga", "As", "Ga", "As", "As", "In", "As", "In", "As", "In", "As", "In", "Ga", "As", "Ga", "As", "Ga", "As", "Ga", "As", "As", "In", "As", "In", "As", "In", "As", "In", "Ga", "As", "Ga", "As", "Ga", "As", "Ga", "As", "As", "As", "As", "As", "In", "In", "In", "In", "Ga", "Ga", "Ga", "Ga", "As", "As", "As", "As", "As", "As", "As", "In", "In", "In", "In", "As", "As", "Ga", "Ga", "Ga", "As", "As", "Ga", "As", "As", "Ir", "Ir", "Ir", "Ir", "Ir", "Ir", "Ir", "Ir", "W", "W", "W", "W", "Ir", "Ir", "Ir", "Ir", "Ir", "Ir", "Ir", "Ir", "W", "W", "W", "W", "Ir", "Ir", "Ir", "Ir", "Ir", "Ir", "Ir", "Ir", "Ir", "Ir", "Ir", "Ir", "Ir", "Ir", "Ir", "Ir", "Ir", "Ir", "Ir", "Ir", "W", "W", "W", "W", "W", "W", "W", "W", "Ir", "Ir", "Ir", "Ir", "Ir", "Ir", "Ir", "Ir", "Ir", "Ir", "Ir", "Ir"], "cartesian_positions_angstrom": [[-0.053, 3.216, -16.437], [-3.736, 6.871, -16.453], [-6.3, 6.171, -16.444], [-1.113, 7.638, -16.422], [-7.343, 10.61, -16.412], [-2.676, 2.443, -16.42], [-8.925, 5.406, -16.418], [2.508, 3.927, -16.416], [-1.895, 5.048, -15.61], [-2.942, 9.487, -15.601], [3.305, 6.521, -15.586], [-8.128, 8.007, -15.582], [-5.524, 8.747, -15.656], [-4.5, 4.304, -15.653], [-10.712, 7.281, -15.637], [0.721, 5.79, -15.61], [-7.536, 5.759, -14.121], [-1.293, 2.846, -14.108], [-2.53, 7.287, -14.102], [-8.674, 10.194, -14.061], [-6.075, 10.946, -14.057], [-5.013, 6.499, -14.025], [0.169, 8.024, -14.003], [1.219, 3.588, -13.973], [-3.172, 4.577, -13.3], [-6.836, 8.434, -13.294], [-0.655, 5.569, -13.29], [0.482, 0.915, -13.266], [-5.786, 3.887, -13.239], [-9.379, 7.49, -13.236], [-4.28, 9.253, -13.221], [1.977, 6.207, -13.168], [-2.376, 2.511, -11.967], [-1.474, 7.609, -11.931], [-8.464, 5.532, -11.8], [-8.636, 11.064, -11.685], [-10.966, 8.296, -11.621], [-5.26, 7.698, -11.598], [-4.578, 5.301, -11.445], [0.713, 4.892, -11.428], [-8.243, 4.682, -9.452], [-8.305, 10.365, -9.369], [-2.129, 8.81, -9.501], [-2.062, 3.077, -9.353], [-4.229, 4.517, -9.184], [-6.123, 8.934, -9.384], [0.087, 4.536, -9.116], [-10.368, 8.795, -9.079], [-8.343, 11.795, -7.286], [-8.234, 5.891, -7.277], [-4.184, 5.957, -7.198], [-0.018, 6.017, -7.182], [-2.063, 1.383, -7.341], [-2.123, 7.308, -7.329], [-6.221, 7.329, -7.31], [-10.367, 7.123, -7.175], [-8.308, 4.557, -5.193], [-6.231, 8.88, -5.193], [-4.154, 4.557, -5.193], [-6.231, 2.96, -5.193], [-8.308, 10.478, -5.193], [-10.385, 8.88, -5.193], [0.0, 4.557, -5.193], [-2.077, 2.96, -5.193], [-8.308, 5.92, -3.116], [-6.231, 7.283, -3.116], [-4.154, 5.92, -3.116], [-2.077, 7.283, -3.116], [-12.462, 5.92, -3.116], [-10.385, 7.283, -3.116], [0.0, 5.92, -3.116], [-2.077, 1.363, -3.116], [-8.308, 4.557, -1.038], [-6.231, 8.88, -1.038], [-4.154, 4.557, -1.038], [-6.231, 2.96, -1.038], [-8.308, 10.478, -1.038], [-10.385, 8.88, -1.038], [0.0, 4.557, -1.038], [-2.077, 2.96, -1.038], [-8.308, 5.92, 1.038], [-6.231, 7.283, 1.038], [-4.154, 5.92, 1.038], [-2.077, 7.283, 1.038], [-12.462, 5.92, 1.038], [-10.385, 7.283, 1.038], [0.0, 5.92, 1.038], [-2.077, 1.363, 1.038], [-8.308, 4.557, 3.116], [-6.231, 8.88, 3.116], [-4.154, 4.557, 3.116], [-2.077, 8.88, 3.116], [-8.308, 10.478, 3.116], [-10.385, 8.88, 3.116], [0.0, 4.557, 3.116], [-2.077, 2.96, 3.116], [-8.308, 5.92, 5.193], [-6.231, 7.283, 5.193], [-4.154, 5.92, 5.193], [-2.077, 7.283, 5.193], [-12.462, 5.92, 5.193], [-10.385, 7.283, 5.193], [0.0, 5.92, 5.193], [-2.077, 1.363, 5.193], [-8.319, 4.525, 7.239], [-4.125, 4.533, 7.24], [-8.302, 10.445, 7.241], [-0.024, 4.573, 7.313], [-10.412, 8.897, 7.259], [-6.238, 8.857, 7.272], [-2.062, 8.873, 7.288], [-2.06, 2.927, 7.283], [-4.13, 5.948, 9.244], [-8.387, 5.923, 9.249], [-8.236, 11.768, 9.308], [-0.045, 5.937, 9.4], [-6.248, 7.177, 9.314], [2.116, 7.15, 9.328], [-10.421, 7.311, 9.362], [-2.087, 7.342, 9.459], [-4.018, 4.506, 11.2], [-8.439, 4.55, 11.286], [-8.209, 10.324, 11.313], [-1.952, 2.815, 11.344], [-10.396, 8.912, 11.439], [-6.201, 8.649, 11.433], [-2.082, 9.083, 11.466], [-0.021, 4.582, 11.515], [0.036, 1.499, 13.53], [-8.882, 5.398, 13.531], [-3.657, 5.079, 13.533], [-7.765, 10.898, 13.685], [-9.43, 7.853, 13.734], [-3.015, 2.551, 13.799], [-0.528, 5.3, 13.824], [-5.807, 7.738, 14.07], [-2.558, 8.593, 14.109], [-2.386, 6.354, 15.308], [-6.006, 9.998, 15.328], [1.26, 2.588, 15.368], [-5.019, 5.717, 15.42], [-8.67, 9.372, 15.437], [-7.539, 4.724, 15.442], [0.268, 6.968, 15.441], [-1.358, 1.844, 15.468], [-4.197, 8.178, 16.138], [-3.178, 3.781, 16.158], [-9.37, 6.655, 16.186], [2.02, 5.199, 16.24], [-0.564, 4.452, 16.217], [-7.827, 11.864, 16.219], [-6.885, 7.438, 16.249], [-5.664, 2.998, 16.269], [-3.662, 5.964, 17.764], [-4.734, 10.378, 17.777], [-9.918, 8.903, 17.819], [1.507, 7.433, 17.834], [-0.044, 2.264, 17.744], [-1.078, 6.686, 17.75], [-7.322, 9.656, 17.748], [-6.273, 5.212, 17.757], [-1.873, 4.09, 18.57], [0.742, 4.852, 18.571], [-10.688, 6.331, 18.564], [3.315, 5.569, 18.57], [-5.494, 7.806, 18.565], [-2.904, 8.534, 18.573], [-8.12, 7.04, 18.588], [-4.436, 3.384, 18.601], [-1.351, 1.876, 20.162], [-2.39, 6.312, 20.15], [-7.586, 4.831, 20.15], [-8.62, 9.272, 20.151], [1.251, 2.627, 20.165], [0.212, 7.069, 20.164], [-4.971, 5.594, 20.15], [-6.016, 10.028, 20.147], [2.032, 5.213, 20.953], [-3.158, 3.741, 20.97], [-4.201, 8.172, 20.948], [-9.4, 6.686, 20.955], [-0.57, 4.473, 20.972], [-5.758, 2.996, 20.96], [-6.798, 7.434, 20.957], [-11.989, 5.956, 20.968], [-9.915, 8.914, 22.531], [1.505, 7.433, 22.539], [-3.68, 5.954, 22.543], [-4.725, 10.392, 22.535], [-0.053, 2.256, 22.554], [-1.086, 6.698, 22.539], [-6.279, 5.21, 22.547], [-7.323, 9.651, 22.528], [3.332, 5.593, 23.345], [-1.86, 4.116, 23.36], [-2.896, 8.554, 23.348], [-8.096, 7.066, 23.339], [0.724, 4.838, 23.342], [-4.468, 3.354, 23.353], [-5.513, 7.79, 23.341], [-10.703, 6.316, 23.347]]}, "structure_relaxed_in_r2scan": {"lattice_angstrom": [[4.154, 5.92, 0.0], [-12.462, 5.92, 0.0], [-2.306, 3.116, 41.309]], "species": ["Ir", "Ir", "Ir", "Ir", "Ir", "Ir", "Ir", "Ir", "W", "W", "W", "W", "Ir", "Ir", "Ir", "Ir", "Ir", "Ir", "Ir", "Ir", "W", "W", "W", "W", "Ir", "Ir", "Ir", "Ir", "Ir", "Ir", "Ir", "Ir", "As", "As", "Ga", "Ga", "As", "As", "Ga", "Ga", "As", "As", "In", "In", "As", "In", "As", "In", "Ga", "Ga", "Ga", "Ga", "As", "As", "As", "As", "As", "In", "As", "In", "As", "In", "As", "In", "Ga", "As", "Ga", "As", "Ga", "As", "Ga", "As", "As", "In", "As", "In", "As", "In", "As", "In", "Ga", "As", "Ga", "As", "Ga", "As", "Ga", "As", "As", "In", "As", "In", "As", "In", "As", "In", "Ga", "As", "Ga", "As", "Ga", "As", "Ga", "As", "As", "As", "As", "As", "In", "In", "In", "In", "Ga", "Ga", "Ga", "Ga", "As", "As", "As", "As", "As", "As", "As", "In", "In", "In", "In", "As", "As", "Ga", "Ga", "Ga", "As", "As", "Ga", "As", "As", "Ir", "Ir", "Ir", "Ir", "Ir", "Ir", "Ir", "Ir", "W", "W", "W", "W", "Ir", "Ir", "Ir", "Ir", "Ir", "Ir", "Ir", "Ir", "W", "W", "W", "W", "Ir", "Ir", "Ir", "Ir", "Ir", "Ir", "Ir", "Ir", "Ir", "Ir", "Ir", "Ir", "Ir", "Ir", "Ir", "Ir", "Ir", "Ir", "Ir", "Ir", "W", "W", "W", "W", "W", "W", "W", "W", "Ir", "Ir", "Ir", "Ir", "Ir", "Ir", "Ir", "Ir", "Ir", "Ir", "Ir", "Ir"], "cartesian_positions_angstrom": [[-0.054, 3.232, -16.434], [-3.735, 6.868, -16.445], [-6.306, 6.18, -16.444], [-1.11, 7.639, -16.41], [-7.336, 10.618, -16.408], [-2.677, 2.458, -16.409], [-8.918, 5.417, -16.415], [2.515, 3.933, -16.428], [-1.897, 5.056, -15.574], [-2.949, 9.483, -15.572], [3.309, 6.53, -15.572], [-8.128, 7.998, -15.516], [-5.529, 8.726, -15.636], [-4.508, 4.326, -15.644], [-10.718, 7.3, -15.624], [0.727, 5.778, -15.613], [-7.525, 5.736, -14.144], [-1.297, 2.851, -14.106], [-2.531, 7.303, -14.092], [-8.696, 10.229, -14.099], [-6.068, 10.942, -14.063], [-5.038, 6.522, -14.023], [0.173, 8.026, -14.072], [1.233, 3.566, -13.988], [-3.19, 4.55, -13.296], [-6.851, 8.507, -13.264], [-0.633, 5.592, -13.288], [0.485, 0.922, -13.268], [-5.772, 3.841, -13.22], [-9.389, 7.457, -13.218], [-4.29, 9.242, -13.212], [1.985, 6.225, -13.181], [-2.354, 2.508, -11.964], [-1.522, 7.579, -11.907], [-8.459, 5.506, -11.83], [-8.555, 11.015, -11.723], [-10.959, 8.267, -11.598], [-5.304, 7.732, -11.565], [-4.617, 5.326, -11.469], [0.776, 4.865, -11.462], [-8.234, 4.698, -9.449], [-8.299, 10.381, -9.359], [-2.145, 8.804, -9.508], [-2.05, 3.092, -9.364], [-4.236, 4.516, -9.205], [-6.115, 8.95, -9.345], [0.091, 4.569, -9.138], [-10.365, 8.813, -9.067], [-8.347, 11.8, -7.294], [-8.234, 5.882, -7.281], [-4.177, 5.946, -7.218], [-0.012, 6.02, -7.19], [-2.062, 1.4, -7.333], [-2.117, 7.308, -7.313], [-6.217, 7.32, -7.285], [-10.366, 7.128, -7.164], [-8.308, 4.557, -5.193], [-6.231, 8.88, -5.193], [-4.154, 4.557, -5.193], [-6.231, 2.96, -5.193], [-8.308, 10.478, -5.193], [-10.385, 8.88, -5.193], [0.0, 4.557, -5.193], [-2.077, 2.96, -5.193], [-8.308, 5.92, -3.116], [-6.231, 7.283, -3.116], [-4.154, 5.92, -3.116], [-2.077, 7.283, -3.116], [-12.462, 5.92, -3.116], [-10.385, 7.283, -3.116], [0.0, 5.92, -3.116], [-2.077, 1.363, -3.116], [-8.308, 4.557, -1.038], [-6.231, 8.88, -1.038], [-4.154, 4.557, -1.038], [-6.231, 2.96, -1.038], [-8.308, 10.478, -1.038], [-10.385, 8.88, -1.038], [0.0, 4.557, -1.038], [-2.077, 2.96, -1.038], [-8.308, 5.92, 1.038], [-6.231, 7.283, 1.038], [-4.154, 5.92, 1.038], [-2.077, 7.283, 1.038], [-12.462, 5.92, 1.038], [-10.385, 7.283, 1.038], [0.0, 5.92, 1.038], [-2.077, 1.363, 1.038], [-8.308, 4.557, 3.116], [-6.231, 8.88, 3.116], [-4.154, 4.557, 3.116], [-2.077, 8.88, 3.116], [-8.308, 10.478, 3.116], [-10.385, 8.88, 3.116], [0.0, 4.557, 3.116], [-2.077, 2.96, 3.116], [-8.308, 5.92, 5.193], [-6.231, 7.283, 5.193], [-4.154, 5.92, 5.193], [-2.077, 7.283, 5.193], [-12.462, 5.92, 5.193], [-10.385, 7.283, 5.193], [0.0, 5.92, 5.193], [-2.077, 1.363, 5.193], [-8.317, 4.537, 7.238], [-4.124, 4.543, 7.237], [-8.302, 10.443, 7.225], [-0.017, 4.597, 7.308], [-10.416, 8.897, 7.27], [-6.236, 8.855, 7.289], [-2.063, 8.878, 7.302], [-2.048, 2.939, 7.291], [-4.129, 5.946, 9.258], [-8.38, 5.927, 9.266], [-8.242, 11.741, 9.31], [-0.04, 5.982, 9.4], [-6.244, 7.188, 9.323], [2.137, 7.167, 9.313], [-10.426, 7.297, 9.343], [-2.099, 7.361, 9.457], [-3.986, 4.488, 11.192], [-8.419, 4.574, 11.306], [-8.226, 10.333, 11.32], [-1.87, 2.82, 11.352], [-10.404, 8.91, 11.416], [-6.192, 8.682, 11.453], [-2.067, 9.088, 11.494], [0.009, 4.645, 11.486], [0.014, 1.56, 13.424], [-8.936, 5.412, 13.557], [-3.6, 5.085, 13.533], [-7.768, 10.993, 13.704], [-9.474, 7.866, 13.728], [-2.985, 2.546, 13.811], [-0.461, 5.272, 13.842], [-5.774, 7.738, 14.072], [-2.608, 8.563, 14.115], [-2.372, 6.335, 15.334], [-6.024, 9.993, 15.351], [1.235, 2.603, 15.346], [-4.993, 5.701, 15.421], [-8.672, 9.398, 15.412], [-7.569, 4.721, 15.45], [0.264, 6.962, 15.444], [-1.341, 1.779, 15.434], [-4.202, 8.169, 16.184], [-3.172, 3.748, 16.164], [-9.39, 6.671, 16.188], [2.032, 5.206, 16.231], [-0.57, 4.444, 16.234], [-7.815, 11.841, 16.276], [-6.874, 7.434, 16.248], [-5.686, 2.998, 16.265], [-3.66, 5.95, 17.766], [-4.743, 10.38, 17.774], [-9.921, 8.879, 17.794], [1.508, 7.456, 17.817], [-0.046, 2.238, 17.717], [-1.075, 6.68, 17.729], [-7.331, 9.642, 17.73], [-6.275, 5.21, 17.728], [-1.868, 4.095, 18.576], [0.745, 4.843, 18.564], [-10.688, 6.325, 18.578], [3.311, 5.57, 18.572], [-5.494, 7.794, 18.564], [-2.906, 8.53, 18.567], [-8.114, 7.03, 18.589], [-4.436, 3.386, 18.595], [-1.347, 1.879, 20.148], [-2.386, 6.305, 20.144], [-7.577, 4.821, 20.141], [-8.619, 9.273, 20.139], [1.253, 2.616, 20.146], [0.21, 7.069, 20.151], [-4.979, 5.588, 20.146], [-6.022, 10.028, 20.139], [2.034, 5.204, 20.938], [-3.158, 3.749, 20.95], [-4.204, 8.169, 20.927], [-9.4, 6.661, 20.945], [-0.563, 4.471, 20.965], [-5.755, 2.994, 20.957], [-6.802, 7.421, 20.951], [-11.995, 5.949, 20.968], [-9.917, 8.906, 22.497], [1.51, 7.428, 22.502], [-3.677, 5.954, 22.505], [-4.725, 10.379, 22.504], [-0.049, 2.25, 22.531], [-1.08, 6.699, 22.52], [-6.28, 5.206, 22.537], [-7.323, 9.635, 22.513], [3.326, 5.585, 23.322], [-1.86, 4.111, 23.334], [-2.9, 8.542, 23.32], [-8.102, 7.064, 23.318], [0.732, 4.833, 23.324], [-4.462, 3.344, 23.325], [-5.506, 7.785, 23.319], [-10.694, 6.306, 23.332]]}}], "notes_on_the_results": {"notes": ["at electron barriers under 0.17 eV the Fermi level is inside r²SCAN's own conduction band, whose electrons may hold the barrier up", "the calculated gap is 0.2 to 0.4 eV narrower than the measured one"]}, "run_times": ["structure search with the learned potential PET-MAD, 3 runs (153 to 201 atoms): 700 to 1,204 s each on 16 vCPUs (AMD EPYC).", "r²SCAN relaxation of a contact's cell in our DFT code (201 atoms): 332 s on 32 vCPUs (AMD EPYC).", "r²SCAN single point of a contact's cell in our DFT code (201 atoms): 163 s on 60 vCPUs (AMD EPYC).", "r²SCAN single point of the bulk semiconductor in our DFT code (4 atoms): 14 s on 16 vCPUs (Intel Xeon).", "r²SCAN single points of the bulk references in our DFT code, 4 runs (1 to 8 atoms): 6 to 10 s each on 8 vCPUs (AMD EPYC, Intel Xeon).", "r²SCAN single points of the bulk references in our DFT code, 3 runs (1 to 4 atoms): 5 to 7 s each on 16 vCPUs (AMD EPYC)."]}